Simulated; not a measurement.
{"formula": "Zr5Al4", "space_group": "P6_3/mcm", "property": "surface energy and work function", "of": {"face": "(1 0 -1 1)", "termination": "half a plane of ZrAl, with Zr at 0.38 Å beneath it as cut"}, "method": {"name": "r²SCAN on a slab", "program": "dft", "known_error": "In our r²SCAN tests, work functions were 0.2 eV too low on average and up to 0.7 (37 faces of 16 crystals), and five elements' mean surface energies within 21% of measurement; compounds' are untested."}, "notes": ["The surface stress is rough: in our test on one face of a metal, it went from 0.8 to 1.9 N/m with the mesh and the thickness.", "The cut leaves half of one plane on each side, and a face that ends in a whole plane can have very different values.", "The cut breaks 26.7 Zr–Al (2.85 to 3.04 Å), 12.7 Zr–Zr (2.90 to 3.34 Å) and 1.3 Al–Al (2.90 Å) bonds per nm², for the two new faces together.", "The slab is bare and stoichiometric. A learned potential (PET-OMat) chose its cut and starting positions, from which r²SCAN relaxed it, with its middle held. A reconstruction may have been missed, and no other thickness was tried."], "structure": {"cell": {"a": 8.441, "c": 5.794}, "sites": [["Zr", "4d", "1/3", "2/3", 0], ["Zr", "6g", 0.2902, 0, 0.25], ["Al", "2b", 0, 0, 0], ["Al", "6g", 0.63, 0, 0.25]], "relaxed_in": "r²SCAN", "starting_structure": "a calculated one from the Materials Project", "slab": {"atoms": 108, "thickness_A": 13.6, "surface_cell": {"a": 8.44, "b": 18.66, "gamma": 90.0}}}, "values": {"surface_energy_J_per_m2": 1.9, "work_function_eV": 3.86, "tensile_surface_stress_averaged_over_directions_N_per_m": 1.6, "outer_atoms_move_out_from_slab_middle_A": {"Al": -0.2, "Zr": -0.36}}, "ground_state": {"method": "r²SCAN", "program": "dft", "energy_above_hull_meV_per_atom": 64, "magnetic_order": "none"}, "notes_on_the_results": {"notes": ["Another cut of this face gives 1.88 J/m², as the mean of its two sides."]}, "run_times": {"this_property": ["The learned potential PET-OMat, first guess at the structure, which DFT may not use (18 atoms): 10 s on 4 vCPUs (Intel Xeon).", "The learned potential PET-OMat, screening and relaxations of candidate slabs, 4 runs: from 85 s (at most 112 atoms, 1 face) to 5.6 min (at most 112 atoms, 11 faces) on 16 vCPUs, summing to 11 min.", "r²SCAN relaxation in a fixed cell, 5 runs (cell with vacuum): from 24 s (36 atoms, 35 k-points, 5 steps) to 4.1 min (108 atoms, 10 k-points, 6 steps) on 16 vCPUs (AMD EPYC), summing to 10 min.", "r²SCAN single point, 10 runs: from 14 s (18 atoms, 588 k-points) to 2.5 min (108 atoms, 21 k-points, cell with vacuum) on 16 vCPUs (AMD EPYC), summing to 11 min.", "Together these used 8.5 vCPU-hours.", "These runs were for 5 cuts of its faces together."]}}